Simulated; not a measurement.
{"formula": "Ba2Pd2Cu", "space_group": "C2/c", "property": "optical response and colour of a metal", "method": {"name": "r²SCAN", "program": "dft", "known_error": "In our tests on 21 metals, its reflectance near 633 nm missed the measured one by 4 percentage points in the median, but by 19 to 28 in copper, TiN and AuAl₂, and in an earlier test by 38 in VN."}, "notes": ["The spectrum is that of independent particles, without local fields or spin–orbit coupling. The free electrons' damping isn't calculated, but taken as 0.1 eV. The transitions between bands are smeared by 0.1 eV, and their lifetimes, which would smooth peaks and dips, are left out.", "A reflectance is a flat surface's at normal incidence, and the colour is that of its mirror reflection in daylight. They and ε are means over polarisations. The film is free-standing and has that mean ε, and the sunlight is AM1.5G. The sphere is far smaller than the wavelength, and a value for a range is a mean over photon energy.", "r²SCAN puts the filled d bands of Cu too high, so any transitions from them begin too low, in a true metal by some tenths of an eV.", "The lowest plasmon is taken as the first energy at which ε₁ rises through zero with an ε₂ under 2, or under 5 if that zero is sharp. The strongest peak of energy loss can lie far higher."], "values": {"unscreened_plasma_energy_of_free_electrons_eV": 2.47, "least_unscreened_plasma_energy_over_polarisations_eV": 2.03, "polarisation_of_plasmon_and_onset": "in the direction in which the crystal conducts best", "lowest_plasmon_eV": 7.17, "interband_onset_eV": null, "reflectance_percent": {"450 nm": 43, "550 nm": 43, "633 nm": 46, "650 nm": 46}, "permittivity_at_633_nm": {"ε1": 1.4, "ε2": 14}, "interband_ε2": {"0.5 eV": 38, "0.75 eV": 30, "1 eV": 26, "1.25 eV": 19, "1.5 eV": 15, "2 eV": 13, "3 eV": 10, "5 eV": 5.0}, "colour_CIELAB": {"L*": 72, "a*": 2, "b*": 1, "C*": 3}, "sunlight_absorbed_by_an_opaque_piece_percent": 51, "daylight_through_a_10_nm_film_percent": 36, "width_of_hyperbolic_range_eV": 0.0, "absorption_of_a_small_sphere_in_water_um2_per_um3": {"400 to 700 nm": 19, "700 to 1350 nm": 7.2}, "mean_interband_ε2_from_800_to_2500_nm": 25}, "structure": {"cell": {"a": 10.014, "b": 6.063, "c": 8.613, "beta": 103}, "sites": [["Ba", "8f", 0.1529, 0.1312, 0.1551], ["Pd", "8f", 0.1215, 0.3762, 0.5045], ["Cu", "4e", 0, 0.6134, 0.25]], "relaxed_in": "r²SCAN", "starting_structure": "a calculated one from the Alexandria database"}, "ground_state": {"method": "r²SCAN", "program": "dft", "energy_above_hull_meV_per_atom": 55, "magnetic_order": "none"}, "notes_on_the_results": {"notes": ["The free electrons' plasma energy is 2.47 eV (3.0 at 17° from a, 2.3 along b and 2.0 at 30° from c). The plasmon is given for light polarised in the direction in which the crystal conducts best. That polarisation's ε₁ first rises through zero at 0.68 eV, but with an ε₂ of 34 that is too damped to count as a plasmon. The lowest zero that is sharp, or has little loss, is the plasmon at 7.17 eV.", "For light polarised in the direction in which the crystal conducts best, the ε₂ of the transitions between bands is already over 1 at 0.3 eV, the lowest energy that is looked at, so no onset is given. A clear window, in which it stays under 1 just above the plasmon, is looked for only where the plasmon lies under 5 eV.", "At 633 nm, by axis, ε is −1.3 + 13i at 24° from c, 2.4 + 15i at 37° from a and 3.1 + 13i along b. Depending on the polarisation, the reflectance runs from 43 to 49%, a contrast of 6 points.", "The absorption of a small sphere of it in water has no strong, clear peak between 0.5 and 5 eV, but rises to 103 μm² per μm³ by 5 eV. The sphere's plasmon needs ε₁ near −3.5 and a small ε₂.", "From 0.89 eV to 3.77 eV, ε₁ is negative for one polarisation and positive for another, and that is the widest of several such stretches. But to count as hyperbolic it has to be larger in size than ε₂ in both, and no such range is 0.05 eV wide. Within that stretch it comes nearest at 1.32 eV, where ε is −9.9 + 22i at 35° from c and 7.2 + 15i along b."]}, "run_times": {"this_property": ["r²SCAN single point with independent-particle optics (10 atoms, 240 k-points, 187 bands, k·p interpolation between the k-points): 1.7 min on 16 vCPUs (Intel Xeon)."]}}